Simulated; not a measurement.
{"material": "amorphous SiO₂/largely crystalline HfO₂ with an oxide layer of 50% Be and 50% In", "family": "dipole layers between amorphous silica and largely crystalline hafnia", "design": {"dopant": "Be", "codopant": "In", "share": 50}, "added_cations_1e14_per_cm2": {"Be": 3.63, "In": 3.63}, "method": "Learned potentials made this structure. NEP89 quenched the two films, and PET-MAD relaxed them, and then, with every mass set to 25 u, melted the middle of the stack at 5000 K, held it at 3200 K for 4.5 ps, cooled it to 1400 K in 9 ps and then to 100 K, and relaxed it. r²SCAN at 500 eV (PAW, Γ point, dipole correction) then relaxed it for up to 12 steps, towards 0.12 eV/Å. Atoms tagged 0 stayed where the potentials put them, and those tagged 2 moved as one body. The undoped stacks' and crystalline oxides' values were calculated beforehand in the DFT code, with the same PAW files. A threshold shift is the vacuum step of a blank, which is the same stack with a layer of HfO₂, less this stack's.", "check_against_measurements": "This method missed its check: for six elements, differences between mean shifts were 0.32 V off, where 0.25 was allowed and predicting no change gives 0.44. That supports a large change's direction, and not its size. The other quantities are unchecked. No measured shift was compared for Be. No measured shift was compared for In.", "limits": "There is no silicon channel, gate metal or fixed charge, and the layer was put at the interface by hand. The potentials have no explicit long-range electrostatics. PET-MAD's energies favour large dipoles more than r²SCAN's do, so it probably exaggerates differences between layers. The slab's free faces can set its gap. The melt's height is fixed by an assumed volume for each oxide, which the added thickness mostly repeats.", "note": "This is one small glass. Its step scatters from glass to glass by 0.6 to 1.2 V, depending on the layer, so only the mean of many is a prediction. A state's shares are as the DFT code divides it among the atoms, and another division would give other shares.", "zero_of_the_shifts": "The blank only adds HfO₂ to HfO₂, which should shift nothing, yet its vacuum step lies 0.26 ± 0.05 V from that of the stack with no layer, for an unknown cause. So the zero of these shifts is unsure by about that much, and those from the blank were mostly more negative than the measured ones. This layer's mean shift is negative from the blank and positive from the stack with no layer, so the calculation doesn't show which way it moves a threshold.", "threshold_shift_of_all_cells_V": {"mean": -0.078, "standard_error": 0.077, "cells": 125, "mean_from_the_stack_with_no_layer": 0.182}, "r2SCAN": {"vacuum_step_hafnia_less_silica_eV": -1.476, "slab_gap_eV": 3.905, "highest_filled_state_shares": {"O": 0.94, "Si": 0.03, "Hf": 0.01, "In": 0.01, "Be": 0.0}, "lowest_empty_state_shares": {"O": 0.58, "Si": 0.04, "Hf": 0.08, "In": 0.29, "Be": 0.01}, "threshold_shift_V": -0.068, "largest_force_left_eV_per_angstrom": 0.07, "dopants": {"Be": {"effective_coordination_number": 3.4, "oxygen_bond_angstrom": 1.603, "share_of_its_oxygens_on_Si": 0.25, "share_of_its_oxygens_on_Hf": 0.83}, "In": {"effective_coordination_number": 4.36, "oxygen_bond_angstrom": 2.094, "share_of_its_oxygens_on_Si": 0.5, "share_of_its_oxygens_on_Hf": 0.5}}, "Si_O_Si_bridges": 42, "oxygens_on_one_Si": 12, "O_O_bonds": 0}, "structure_from_the_learned_potentials": {"cell_angstrom": [10.5, 10.5, 28.0], "elements": "O Si Si Si O O O Si O O O O O O O Si O O Si Si O O Si O O Si O O Si O Si O Si O Si O O O Si O O O O O Si Si O O O Si O O O O Si O O Si O O O O O Si O Si O Si Si Si O O O O O Hf O Hf O O Hf Hf Hf Hf Hf O O O Hf O O O O Hf O Hf O O O O O O O O O O O O O Hf O Hf Hf O Hf Hf O O O O Hf Hf O O O Hf O O Hf O Hf Hf Hf O O O Hf O O O O Hf O O O O O O O In O Be O O O In In Be In Be Be O", "tags": "111010100110101011000100100011101000011111101111011010101000010100111010111121111111212121222221221212221222122122211111211122211122221122122121111111111111111111", "positions_angstrom": [[8.158, 7.398, 12.239], [5.661, 9.256, 10.043], [9.16, 8.653, 12.331], [6.634, 8.382, 7.403], [5.651, 1.181, 12.853], [3.826, 2.789, 8.718], [5.735, 0.322, 10.367], [9.465, 2.589, 8.17], [0.504, 2.255, 7.707], [3.166, 6.96, 11.221], [1.634, 8.3, 9.478], [0.215, 10.23, 7.664], [5.775, 8.338, 11.352], [9.564, 5.928, 5.983], [4.857, 2.001, 15.191], [0.152, 10.073, 6.029], [10.171, 8.397, 13.655], [6.196, 2.837, 10.693], [8.408, 1.641, 5.734], [4.251, 2.934, 7.178], [5.741, 6.997, 7.405], [4.654, 9.911, 14.866], [5.97, 5.375, 7.326], [7.142, 5.053, 6.262], [7.558, 5.045, 11.103], [5.689, 0.572, 5.996], [8.088, 7.968, 6.859], [10.138, 7.206, 8.294], [9.847, 2.514, 11.303], [1.712, 5.513, 12.901], [6.298, 4.398, 10.317], [8.391, 1.663, 7.369], [2.898, 2.584, 10.013], [6.766, 9.087, 8.845], [2.854, 0.858, 6.042], [1.548, 0.157, 5.369], [4.211, 0.313, 5.326], [1.664, 1.512, 9.763], [0.187, 7.59, 9.803], [9.623, 5.322, 12.832], [2.651, 4.16, 10.447], [8.391, 10.046, 12.528], [0.382, 3.735, 11.342], [4.683, 4.481, 6.879], [3.519, 5.518, 10.463], [3.112, 7.735, 9.732], [5.029, 5.188, 10.993], [9.335, 2.281, 9.776], [3.076, 2.492, 6.116], [5.364, 1.566, 11.29], [0.406, 6.196, 10.607], [6.43, 4.784, 8.761], [9.941, 8.594, 10.845], [9.149, 4.119, 7.774], [8.236, 4.587, 12.511], [2.651, 0.53, 7.652], [3.456, 6.279, 8.995], [9.586, 7.378, 6.76], [9.504, 0.503, 5.335], [8.792, 3.213, 5.335], [6.974, 1.133, 5.145], [3.801, 1.951, 11.173], [6.045, 9.573, 6.49], [4.557, 0.828, 14.046], [5.433, 1.809, 7.032], [8.686, 4.574, 6.28], [8.502, 2.96, 12.249], [0.303, 9.116, 15.0], [0.486, 5.255, 11.928], [1.196, 0.878, 8.286], [10.461, 1.307, 12.175], [10.424, 8.464, 5.863], [6.482, 8.73, 17.399], [3.33, 3.033, 17.294], [10.094, 2.675, 17.254], [6.308, 7.148, 12.814], [10.086, 1.217, 21.04], [3.219, 4.299, 18.772], [5.007, 7.728, 19.266], [6.548, 1.222, 17.98], [2.863, 1.135, 18.372], [8.503, 1.398, 17.318], [9.717, 4.167, 18.62], [6.642, 6.682, 18.496], [6.586, 4.996, 22.428], [1.101, 4.777, 18.086], [4.838, 8.948, 22.793], [4.643, 2.491, 19.293], [4.838, 7.58, 21.322], [9.987, 2.906, 14.478], [3.082, 3.746, 20.842], [6.586, 6.464, 21.034], [10.09, 3.745, 20.845], [10.086, 4.995, 22.431], [3.084, 1.216, 21.037], [6.269, 9.937, 18.878], [4.834, 3.699, 22.793], [1.339, 8.945, 22.794], [7.593, 1.235, 15.467], [10.085, 6.464, 21.038], [4.324, 10.226, 18.822], [1.338, 3.698, 22.805], [1.336, 0.888, 22.855], [8.336, 0.891, 22.854], [2.845, 0.717, 16.39], [8.333, 6.143, 22.852], [6.593, 3.744, 20.845], [4.837, 0.889, 22.847], [5.22, 4.998, 18.757], [4.837, 2.33, 21.321], [6.594, 8.993, 20.839], [10.253, 8.898, 18.512], [1.336, 7.58, 21.32], [1.335, 6.141, 22.852], [8.337, 7.582, 21.32], [0.515, 3.938, 15.79], [1.522, 5.811, 15.763], [1.571, 9.99, 18.506], [10.464, 0.223, 14.885], [3.066, 6.257, 18.023], [10.086, 10.242, 22.425], [3.086, 8.329, 18.615], [1.626, 2.444, 19.267], [4.538, 6.975, 14.18], [3.088, 6.465, 21.038], [6.589, 10.245, 22.424], [10.088, 8.994, 20.838], [8.375, 2.573, 19.137], [6.404, 3.368, 18.69], [8.352, 7.68, 19.167], [1.336, 2.332, 21.329], [8.338, 2.334, 21.327], [3.086, 10.241, 22.424], [8.342, 3.699, 22.804], [2.142, 2.961, 15.081], [9.432, 5.072, 16.601], [3.085, 4.994, 22.429], [6.59, 1.216, 21.034], [8.795, 10.312, 18.381], [4.838, 6.142, 22.855], [8.34, 8.948, 22.795], [5.437, 8.14, 15.684], [3.086, 8.993, 20.837], [1.202, 7.596, 19.191], [3.09, 0.815, 13.445], [3.6, 8.556, 16.705], [6.345, 6.388, 16.526], [1.931, 8.888, 14.821], [7.164, 5.041, 13.663], [2.478, 6.851, 14.24], [10.349, 8.626, 16.506], [1.767, 5.949, 17.27], [4.178, 8.891, 9.428], [6.815, 3.336, 16.646], [7.85, 5.013, 18.703], [8.78, 1.111, 13.756], [7.624, 5.021, 15.707], [3.306, 2.26, 15.915], [1.276, 1.58, 13.815], [3.131, 9.764, 15.728], [6.291, 2.093, 15.807], [6.816, 8.225, 14.311]]}, "structure_after_r2SCAN": {"cell_angstrom": [10.5, 10.5, 28.0], "elements": "O Si Si Si O O O Si O O O O O O O Si O O Si Si O O Si O O Si O O Si O Si O Si O Si O O O Si O O O O O Si Si O O O Si O O O O Si O O Si O O O O O Si O Si O Si Si Si O O O O O Hf O Hf O O Hf Hf Hf Hf Hf O O O Hf O O O O Hf O Hf O O O O O O O O O O O O O Hf O Hf Hf O Hf Hf O O O O Hf Hf O O O Hf O O Hf O Hf Hf Hf O O O Hf O O O O Hf O O O O O O O In O Be O O O In In Be In Be Be O", "tags": "111010100110101011000100100011101000011111101111011010101000010100111010111121111111212121222221221212221222122122211111211122211122221122122121111111111111111111", "positions_angstrom": [[8.085, 7.314, 12.025], [5.613, 9.272, 9.984], [9.068, 8.576, 12.191], [6.634, 8.382, 7.403], [5.64, 1.061, 12.747], [3.826, 2.789, 8.718], [5.603, 0.354, 10.227], [9.465, 2.589, 8.17], [0.504, 2.255, 7.707], [3.175, 6.965, 11.191], [1.636, 8.282, 9.456], [0.215, 10.23, 7.664], [5.704, 8.385, 11.311], [9.564, 5.928, 5.983], [4.767, 1.8, 15.045], [0.152, 10.073, 6.029], [10.062, 8.26, 13.498], [6.18, 2.817, 10.668], [8.408, 1.641, 5.734], [4.251, 2.934, 7.178], [5.741, 6.997, 7.405], [4.619, 9.72, 14.698], [5.97, 5.375, 7.326], [7.142, 5.053, 6.262], [7.6, 4.988, 11.007], [5.689, 0.572, 5.996], [8.088, 7.968, 6.859], [10.138, 7.206, 8.294], [9.826, 2.45, 11.242], [1.736, 5.383, 12.783], [6.296, 4.37, 10.295], [8.391, 1.663, 7.369], [2.88, 2.604, 10.001], [6.766, 9.087, 8.845], [2.854, 0.858, 6.042], [1.548, 0.157, 5.369], [4.211, 0.313, 5.326], [1.671, 1.503, 9.76], [0.192, 7.575, 9.777], [9.623, 5.255, 12.772], [2.637, 4.18, 10.416], [8.296, 9.962, 12.396], [0.349, 3.677, 11.237], [4.683, 4.481, 6.879], [3.524, 5.519, 10.45], [3.112, 7.717, 9.687], [5.048, 5.198, 10.988], [9.295, 2.214, 9.736], [3.076, 2.492, 6.116], [5.319, 1.554, 11.228], [0.403, 6.179, 10.574], [6.43, 4.784, 8.761], [9.914, 8.59, 10.76], [9.149, 4.119, 7.774], [8.242, 4.523, 12.423], [2.651, 0.53, 7.652], [3.467, 6.257, 8.973], [9.586, 7.378, 6.76], [9.504, 0.503, 5.335], [8.792, 3.213, 5.335], [6.974, 1.133, 5.145], [3.778, 2.025, 11.19], [6.045, 9.573, 6.49], [4.516, 0.633, 13.886], [5.433, 1.809, 7.032], [8.686, 4.574, 6.28], [8.486, 2.9, 12.16], [0.21, 8.951, 14.833], [0.476, 5.185, 11.849], [1.196, 0.878, 8.286], [10.424, 1.204, 12.056], [10.424, 8.464, 5.863], [6.397, 8.531, 17.231], [3.198, 2.838, 17.082], [10.023, 2.444, 17.073], [6.248, 7.042, 12.636], [9.974, 0.976, 20.809], [3.115, 4.09, 18.563], [4.88, 7.489, 19.048], [6.444, 1.023, 17.726], [2.763, 0.91, 18.159], [8.435, 1.174, 17.12], [9.612, 3.942, 18.417], [6.53, 6.457, 18.312], [6.474, 4.755, 22.197], [1.014, 4.552, 17.926], [4.726, 8.707, 22.562], [4.531, 2.255, 19.062], [4.726, 7.339, 21.091], [9.893, 2.755, 14.352], [2.97, 3.504, 20.611], [6.474, 6.222, 20.803], [9.978, 3.504, 20.614], [9.974, 4.753, 22.2], [2.972, 0.975, 20.806], [6.183, 9.761, 18.675], [4.721, 3.457, 22.562], [1.227, 8.703, 22.563], [7.495, 1.023, 15.296], [9.973, 6.223, 20.807], [4.234, 10.006, 18.603], [1.226, 3.456, 22.574], [1.223, 0.646, 22.624], [8.224, 0.65, 22.623], [2.755, 0.509, 16.169], [8.221, 5.901, 22.621], [6.481, 3.502, 20.614], [4.725, 0.648, 22.616], [5.111, 4.773, 18.542], [4.725, 2.088, 21.09], [6.482, 8.752, 20.608], [10.134, 8.664, 18.311], [1.224, 7.338, 21.088], [1.223, 5.9, 22.621], [8.225, 7.34, 21.089], [0.479, 3.722, 15.641], [1.422, 5.623, 15.612], [1.475, 9.757, 18.292], [10.395, 0.064, 14.75], [2.964, 6.051, 17.818], [9.974, 10.0, 22.194], [2.985, 8.107, 18.386], [1.512, 2.191, 19.051], [4.509, 6.798, 14.014], [2.976, 6.224, 20.807], [6.477, 10.003, 22.193], [9.976, 8.752, 20.607], [8.266, 2.342, 18.916], [6.296, 3.146, 18.461], [8.27, 7.44, 18.951], [1.224, 2.091, 21.098], [8.226, 2.092, 21.096], [2.973, 10.0, 22.193], [8.229, 3.458, 22.572], [2.087, 2.759, 14.85], [9.378, 4.859, 16.468], [2.973, 4.752, 22.198], [6.478, 0.974, 20.803], [8.678, 10.094, 18.208], [4.726, 5.9, 22.624], [8.228, 8.706, 22.564], [5.398, 7.954, 15.507], [2.974, 8.752, 20.606], [1.08, 7.354, 18.953], [3.07, 0.56, 13.23], [3.519, 8.339, 16.482], [6.268, 6.184, 16.35], [1.838, 8.726, 14.645], [7.128, 4.944, 13.529], [2.45, 6.7, 14.156], [10.226, 8.425, 16.307], [1.637, 5.754, 17.125], [4.164, 8.864, 9.331], [6.741, 3.151, 16.436], [7.733, 4.783, 18.504], [8.719, 1.01, 13.621], [7.582, 4.843, 15.552], [3.229, 2.061, 15.717], [1.265, 1.322, 13.655], [3.062, 9.561, 15.528], [6.206, 1.88, 15.658], [6.799, 8.041, 14.172]]}, "run_times": ["melt and quench of 2 cells with the learned potential PET-MAD, 64 runs (162 atoms): 2,107 to 5,176 s each on 4 vCPUs (AMD EPYC, Intel Xeon).", "r²SCAN relaxation, 128 runs (162 atoms): 114 to 849 s each on 16 vCPUs (AMD EPYC, Intel Xeon).", "HSE06 single point, 4 runs (162 atoms): 663 to 802 s each on 16 vCPUs (Intel Xeon)."]}